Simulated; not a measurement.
{"formula": "KZnBe2F8", "space_group": "R-3", "property": "magnetic ground state among collinear orders", "method": {"name": "r²SCAN", "program": "dft", "known_error": "On oxides and halides that come out as metals without a U in our tests, it told rightly whether a magnet has a net moment or is an antiferromagnet in 25 of 44, and gave moments to 32 of 38 that have no magnetic order. Its competing phases and elements may have used any of our builds. Put on one zero, their energies agreed within 0.13 meV per atom in nine of ten, but about one magnetic run in fifty ended in another state."}, "notes": ["The moments are spins alone, and a site's is that within a sphere whose radius is about 0.4 of its atom's shortest bond.", "A label such as F1 counts that element's sites, in the structure's order.", "Without a U, r²SCAN can turn an insulating oxide or halide with moments into a metal.", "r²SCAN can give a metal moments that are too large, or that the real one lacks, and can choose the wrong order."], "caution": "Some of these results are doubtful; see the notes after them.", "values": {"magnetic_order": "ferromagnetic", "kind_of_order_is_decided_in_this_method": false, "net_moment_μB_per_formula_unit": 1.0, "magnetisation_T": 0.081, "site_moments_μB": {"Zn": 0.2, "F1": 0.16, "F2": [0.12, 0.06, 0.02]}, "spin_polarisation_at_fermi_level_percent": -100, "whole_band_gap_of_the_insulating_spin_eV": 8.12, "list_of_orders": [{"order": "parallel spins", "energy_meV_per_magnetic_atom": 0}, {"order": "spins opposed in 1/3 of the Zn–Zn pairs at 4.80 Å and 1/6 at 7.71 Å", "energy_meV_per_magnetic_atom": 14.7}, {"order": "spins opposed in 2/3 of the Zn–Zn pairs at 4.80 Å and 1/3 at 7.71 Å", "energy_meV_per_magnetic_atom": 25}, {"order": "spins opposed in none of the Zn–Zn pairs at 4.80 Å and all at 7.71 Å", "energy_meV_per_magnetic_atom": 34}]}, "structure": {"cell": {"a": 4.818, "c": 21.478}, "sites": [["K", "3a", 0, 0, 0], ["Zn", "3b", 0, 0, 0.5], ["Be", "6c", 0, 0, 0.2422], ["F", "6c", 0, 0, 0.3133], ["F", "18f", 0.0139, 0.3726, 0.8873]], "relaxed_in": "r²SCAN", "starting_structure": "a calculated one from the Alexandria database"}, "ground_state": {"method": "r²SCAN", "program": "dft", "energy_above_hull_meV_per_atom": 62}, "notes_on_the_results": {"notes": ["By their coarse meshes of k-points, the list's energies can be several meV off.", "The polarisation is averaged over about 0.1 eV, and is negative since it favours the minority spin.", "The magnetic order is undecided, since the lowest states are too close to rank with confidence. One of them has opposed spins and no net moment, and the values are for another.", "This is the lowest state found from eight collinear starts. The list's distances and energies, per Zn, are from rougher runs with fewer k-points, on the structure to which parallel spins first relaxed. With the two compared states relaxed and with the full k-points, the best other state of short period (spins opposed in 2/3 of the pairs at 4.80 Å and 1/3 at 7.71 Å) lies 3.7 meV per Zn higher. An order that turns over less often, as with two layers up and two down, or unevenly, as with one spin in four, lies closer to parallel spins, at +2.1 meV per Zn with the full k-points, but isn't counted as the best other state. The list leaves out further states, from +35 up.", "Parallel spins gain 17.7 meV per Zn on leaving the crystal's symmetry, under which the electrons share a degenerate level's orbitals equally. That comes from filling some of those orbitals rather than others, together with the distortion, and mostly from the filling if the atoms hardly move.", "A distortion to a lower symmetry strains the crystal by up to 2.4% and shifts atoms by up to 0.10 Å, which is averaged out in the structure that is given. Before that averaging, Zn has 6 F (2 at 1.92, 2 at 1.96 and 2 at 2.01 Å).", "The ground state's Fermi level lies about 0.3 eV below a gap of about 7.5 eV, with 1 hole between them for every 12 atoms. It is a half-metal, with its gap in the majority spin."]}}